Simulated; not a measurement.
{"formula": "BaCuNpSe3", "space_group": "P2_1/m", "property": "electric field gradients and quadrupole couplings", "method": {"name": "r²SCAN+rVV10", "program": "dft", "known_error": "In our tests on 74 crystals, none a known magnet or with a U, 83 quadrupole couplings lay typically 10% from the measured ones, but small ones can be far off, and in four salts with nearly degenerate d orbitals Fe's Mössbauer splittings were mostly 1.6 to 3 times too large."}, "notes": ["The gradients are for atoms at rest. Vzz is the tensor's principal value of largest size. A coupling is the size of eQVzz/h, for the isotope's tabulated quadrupole moment Q (Stone, IAEA, INDC(NDS)-0833, 2021). A site's number counts its element's sites in the structure's order.", "Spin–orbit coupling is left out, which can move the gradients at and beside Np. In our tests it moved some heavy elements' by next to nothing, and Bi's in Bi₂Se₃ by over half.", "The gradients are those of the magnetic state, whose order, uneven filling of the orbitals or slight distortion can give a site a gradient or an asymmetry that the structure's symmetry forbids. Where it makes a site's atoms differ, the largest is given. An NQR line leaves out the hyperfine field of that order, which would split it.", "The remaining notes are on the crystal's structure and ground state.", "A partly filled 5f shell has several states in r²SCAN, and a calculation can end in one that is up to 0.1 eV per atom above the lowest, with another gap and another ranking of the magnetic orders.", "The ground state's moments on neptunium are the spins alone, without the orbital moments that spin–orbit coupling brings. The real moments on neptunium, and their order, may be quite different, or they may vanish.", "r²SCAN puts the filled 5f levels of neptunium too high and the empty ones too low, so the real gap may be much wider than r²SCAN's.", "With spin–orbit coupling a gap in r²SCAN+rVV10 is usually too narrow, so it needn't be nearer the real one than the gap without.", "r²SCAN+rVV10 can choose the wrong magnetic order, or give one to a crystal that really has none."], "caution": "Some of these results are doubtful; see the notes after them.", "structure": {"cell": {"a": 4.215, "b": 10.856, "c": 7.27, "beta": 106.87}, "sites": [["Ba", "2e", 0.2534, 0.25, 0.5096], ["Cu", "2e", 0.5263, 0.25, 0.0656], ["Np", "2a", 0, 0, 0], ["Se", "2e", 0.9296, 0.25, 0.8633], ["Se", "4f", 0.3632, 0.5677, 0.7252]], "relaxed_in": "r²SCAN+rVV10", "starting_structure": "a calculated one from the Open Quantum Materials Database"}, "values": {"sites": {"Ba": {"Vzz_1e21_V_per_m2": 2.54, "asymmetry": 0.62, "isotope": "137Ba", "quadrupole_coupling_size_MHz": 14.5, "highest_NQR_line_MHz": 7.69}, "Cu": {"Vzz_1e21_V_per_m2": -1.38, "asymmetry": 0.45, "Vzz_axis": "along b", "isotope": "63Cu", "quadrupole_coupling_size_MHz": 7.34, "highest_NQR_line_MHz": 3.79}, "Np": {"Vzz_1e21_V_per_m2": null}, "Se1": {"Vzz_1e21_V_per_m2": 10.8, "asymmetry": 0.96}, "Se2": {"Vzz_1e21_V_per_m2": 10.9, "asymmetry": 0.1}}}, "ground_state": {"method": "r²SCAN+rVV10", "program": "dft", "energy_above_hull_meV_per_atom": 0, "magnetic_order": "ferromagnetic", "kind_of_order_is_decided_in_this_method": false}, "notes_on_the_results": {"notes": ["In 10²¹ V/m², Vzz comes out as +7.07 (asymmetry 0.58) at Np. That isn't given as a value, since the f shell may be partly filled, and this calculation can't be relied on for which of its orbitals are filled.", "By Löwdin's projections, Cu's d orbitals hold 9.79 electrons, and dxy + dx²−y² − (dxz + dyz)/2 − dz² is +0.02, with z along the axis of Vzz. These counts move charge from anions to cations, so they compare only between sites with like neighbours, and to about 0.03 electron. A positive imbalance makes Vzz more positive, but uneven p orbitals, which aren't counted, often outweigh it.", "Where the asymmetry is near 1, Vzz's sign and axis say little.", "The remaining notes are on the crystal's structure and ground state.", "The crystal's structure is within 0.1 Å of space group Cmcm.", "The magnetic order is undecided, since the lowest states are too close to rank with confidence.", "The gap depends on the order: in r²SCAN+rVV10 and on the same k-points, another state, with opposed spins and no net moment, has a gap that is 0.19 eV wider."]}, "run_times": {"this_property": ["r²SCAN+rVV10 single point with electric field gradients (12 atoms, 120 k-points, spin-polarised): 9.8 min on 16 vCPUs (Intel Xeon).", "r²SCAN+rVV10 single point (12 atoms, 120 k-points, spin-polarised): 5.2 min on 16 vCPUs (Intel Xeon).", "Together these used 4.0 vCPU-hours."]}}